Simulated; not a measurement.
{"formula": "Co3PtAl4", "space_group": "P4/mmm", "property": "magnetic ground state among collinear orders", "method": {"name": "r²SCAN", "program": "dft", "known_error": "On metals of V to Ni other than oxides and halides in our tests, it told rightly whether a magnet has a net moment or is an antiferromagnet in 82 of 96, made strong magnets' net moments 14% too large on average, and gave moments to 13 of 22 that have no magnetic order. Its competing phases and elements may have used any of our builds. Put on one zero, their energies agreed within 0.13 meV per atom in nine of ten, but about one magnetic run in fifty ended in another state."}, "notes": ["The moments are spins alone, and a site's is that within a sphere whose radius is about 0.4 of its atom's shortest bond.", "A label such as Co1 counts that element's sites, in the structure's order.", "The values with spin–orbit coupling rest on a further run, with no atom moved and the spins started along c. All the others leave it out.", "The polarisation is averaged over about 0.1 eV.", "Moments that are too large can reverse the polarisation's sign, as they do in iron.", "r²SCAN puts the magnetic metals Cr, Fe and Co too low in energy beside many of their compounds, so one that has been made can seem unstable, most of all where that element is among its competing phases.", "In our tests r²SCAN made most magnetic metals' net moments too large, a few by over half. A weak moment can be several times too large, and even a large one may not be real."], "caution": "Some of these results are doubtful; see the notes after them.", "structure": {"cell": {"a": 4.119, "c": 5.796}, "sites": [["Co", "1a", 0, 0, 0], ["Co", "1b", 0, 0, 0.5], ["Co", "1c", 0.5, 0.5, 0], ["Pt", "1d", 0.5, 0.5, 0.5], ["Al", "4i", 0, 0.5, 0.2357]], "relaxed_in": "r²SCAN", "starting_structure": "a calculated one from the Alexandria database"}, "values": {"magnetic_order": "ferrimagnetic", "kind_of_order_is_decided_in_this_method": false, "net_moment_μB_per_formula_unit": 0.19, "magnetisation_T": 0.023, "site_moments_μB": {"Co1": 0.5, "Co2": -1.28, "Co3": 1.07, "Pt": -0.03}, "spin_polarisation_at_fermi_level_percent": 4, "with_spin_orbit": {"sizes_of_spin_moments_μB": {"Co": {"from": 0.46, "to": 1.29}}, "net_spin_moment_μB_per_formula_unit": 0.14}, "without_it_on_the_same_k_points": {"sizes_of_spin_moments_μB": {"Co": {"from": 0.47, "to": 1.29}}, "net_spin_moment_μB_per_formula_unit": 0.15}, "list_of_orders": [{"order": "the ground state's order (spins opposed in none of the Co1–Co3 pairs at 2.89 Å, all of the Co1–Co2 pairs at 2.92 Å and none of the Co2–Co2 pairs at 4.09 Å)", "energy_meV_per_magnetic_atom": -27}, {"order": "spins opposed in half of the Co1–Co3 pairs at 2.89 Å, none of the Co1–Co2 pairs at 2.92 Å and all of the Co2–Co2 pairs at 4.09 Å", "energy_meV_per_magnetic_atom": -25}, {"order": "parallel spins", "energy_meV_per_magnetic_atom": 0}]}, "ground_state": {"method": "r²SCAN", "program": "dft", "energy_above_hull_meV_per_atom": 2}, "notes_on_the_results": {"notes": ["Another order lies about as low in the rougher runs, and the net moment is small, so the kind of order isn't decided.", "By their coarse meshes of k-points, the list's energies can be several meV off.", "Spins are opposed in all of the Co1–Co2 pairs at 2.90 Å and in none of the Co1–Co3 pairs at 2.91 Å.", "This is the lowest state found from 13 collinear starts. The list's distances and energies, per Co, are from rougher runs with fewer k-points, on the structure relaxed from parallel spins. With the two compared states relaxed and with the full k-points, this state lies 35 meV per Co below parallel spins. The list leaves out further states, from +14.3 up."]}}